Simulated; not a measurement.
{"formula": "CaAgP", "space_group": "P-62m", "property": "point defect", "of": {"defect": "Er on Ca's site"}, "method": {"name": "HSE06 supercell at one k-point, with the atoms held where r²SCAN left them after a search in PBEsol, and corrected for its size, with the 4f electrons of Er held in the core, as many as Er³⁺ has", "program": "VASP 6.6.1, with our DFT code for the band gap and the permittivities, and pydefect 0.10.1 for the correction", "known_error": "This sort of defect wasn't checked systematically, but donors' levels deeper than 0.1 eV were 0.3 eV from measured ones on average, and anion vacancies' 0.5 eV; any level at which the 4f shell of Er gains or loses an electron is missing, and so is any charge that needs one; those tests had no host whose gap r²SCAN closes."}, "notes": ["Charges from +1 to −1 were calculated, in a supercell of 54 atoms whose images lie 10.9 Å apart. There, at one mean-value k-point, away from Γ, VASP relaxed ten defect structures with PBEsol, and then, with r²SCAN, the best at each charge that the defect held. A relaxation stops, often at its first step in the second functional, once it is predicted to gain under 4 meV more in the first or 8 meV in the second, and that gain is counted. One that runs out of steps may have up to 50 meV left. The size correction (after Kumagai and Oba) uses a static permittivity of 18 to 25 by axis, from our DFT code's perturbation theory with r²SCAN. That functional gives this crystal next to no gap, so the permittivity is a rough one, from a coarse k-mesh that avoids the points of high symmetry.", "A shallow level's depth isn't the hybrid's own, since the model takes its mass and permittivity from the study in r²SCAN."], "caution": "Some of these results are doubtful; see the notes after them.", "values": {"host_band_gap_eV": 0.15, "stable_charges": [1, 0], "transition_levels": [{"charges": "+1/0", "above_valence_band_eV": 0.15, "below_conduction_band_eV": 0.0, "kind": "shallow donor"}]}, "structure": {"cell": {"a": 7.031, "c": 4.184}, "sites": [["Ca", "3f", 0.4119, 0, 0], ["Ag", "3g", 0.7482, 0, 0.5], ["P", "1a", 0, 0, 0], ["P", "2d", "1/3", "2/3", 0.5]], "relaxed_in": "r²SCAN", "starting_structure": "a measured one from the Crystallography Open Database"}, "ground_state": {"method": "r²SCAN", "program": "our DFT code", "energy_above_hull_meV_per_atom": 0, "magnetic_order": "none"}, "notes_on_the_results": {"notes": ["VASP then ran HSE06 on two of the defect's structures and on the perfect cell, with the atoms held. Those are the states that were stable in r²SCAN or might become so, and the hybrid hasn't tested any other charge. The valence-band top is the perfect cell's highest level, moved by r²SCAN's step from its k-point to the true top, and the gap of 0.2 eV is HSE06's by our DFT code.", "As the Fermi level rises through the gap, the defect's charge goes from +1 to 0. (+1/0) is shallow: no deeper state of its electron was found, and a hydrogen-like model with a calculated band mass of 0.18 free-electron masses binds it by under 0.01 eV. No negative state was found to be stable in the gap.", "Counting from the valence-band top, the study from r²SCAN's energies, in the same gap, has (+1/0) shallow, under 0.01 eV from the conduction-band bottom by a hydrogen-like model.", "At a charge of +1, it has 5 P at 2.76 to 2.92 Å and 6 Ag at 3.15 to 3.28 Å, where Ca had 5 P at 2.90 to 2.98 Å and 6 Ag at 3.16 to 3.28 Å.", "The 4f electrons of Er are held in the core, so any band edge, level or trapping that they would bring is left out. At a charge of −1 the extra electrons spread widely from each of the search's usual starting structures that settled in PBEsol, whose conduction band lies too low. So four distorted starting structures were relaxed again at a k-point where that band lies 0.14 eV higher. None gave a settled structure with those electrons localised in the gap. A DX centre isn't ruled out.", "With so narrow a gap in r²SCAN the bands are far from parabolic, so the band mass is rough, and so is a shallow level's depth. Only the nearest neighbours are listed, so longer bonds may be left out.", "In r²SCAN the crystal's bands meet or nearly do, so its step to the valence-band top is rough.", "The remaining notes are on the crystal's structure and ground state.", "The ground state's bands, in r²SCAN, touch or overlap only slightly, and that functional can close a real gap."]}, "run_times": {"this_property": ["Our DFT code, r²SCAN single point (9 atoms, 96 k-points): 9 s on 4 vCPUs (AMD EPYC).", "Our DFT code, HSE06 single point with band energies, 3 runs (9 atoms, 112 k-points): from 54 s (bands at 1 k-point) to 71 s (bands at 3 k-points) on 16 vCPUs (AMD EPYC), summing to 3.1 min.", "Our DFT code, r²SCAN single point with band energies (9 atoms, 112 k-points, bands at 4 k-points): 10 s on 4 vCPUs (AMD EPYC).", "Our DFT code, r²SCAN DFPT permittivity and Born charges with their ground state (9 atoms, 54 k-points): 4.7 min on 4 vCPUs (AMD EPYC).", "Our DFT code, r²SCAN DFPT Γ-point phonons with their ground state (9 atoms, 54 k-points): 16 min on 4 vCPUs (AMD EPYC).", "pydefect, finite-size charge corrections, 10 runs: 2 to 3 s each on 4 vCPUs (AMD EPYC), summing to 24 s.", "Its runs, timed or not, include those on the perfect crystal, and the semilocal search for the defect's structures."]}}